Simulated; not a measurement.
{"formula": "TaC", "space_group": "Fm-3m", "property": "the elastic constants, and the bulk, shear and Young's moduli", "method": {"name": "small strains, starting from the crystal as relaxed in BEEF-vdW", "program": "VASP 6.6.1", "run_in": "BEEF-vdW", "as_run": ["VASP strained the relaxed crystal, in BEEF-vdW."], "in_general": "The cell is strained slightly along each independent direction, its atoms are relaxed, and the elastic constants are read from the stresses, in the ground state's own method and magnetic order. The moduli are Hill's means for a dense polycrystal at 0 K. They say how a perfect crystal gives at first, and nothing of when it yields or breaks. Our DFT code, VASP or ABINIT gives the forces and stresses, and our own scripts fit the constants to them. Outside our DFT code they also relax the atoms, and they correct VASP's stress for its cutoff."}, "notes": ["VASP strained the relaxed crystal, in BEEF-vdW."], "values": {"bulk_modulus_in_GPa": 325, "shear_modulus_in_GPa": 219, "Young's_modulus_in_GPa": 536}, "structure": {"cell": {"a": 4.475}, "sites": [["Ta", "4a", 0, 0, 0], ["C", "4b", 0.5, 0.5, 0.5]], "relaxed_in": "BEEF-vdW", "starting_structure": "a measured one from the Crystallography Open Database"}, "notes_on_the_results": {"notes": ["Elastic constants in GPa (atoms relaxed under strains of about 2%): C₁₁ = 728, C₁₂ = 123, C₄₄ = 176.", "A polycrystal, by Hill's mean: bulk modulus 325 GPa, shear modulus 219 GPa, Young's modulus 536 GPa, Poisson's ratio 0.23."]}, "run_times": {"this_calculation": ["The learned potential PET-OMat, finite-difference Hessian to precondition DFT's relaxation, 2 runs (2 atoms): 1 s each on 4 vCPUs (AMD EPYC).", "VASP, BEEF-vdW relaxation in a fixed cell for the elastic constants, 2 runs (2 atoms, 26×26×26 k-mesh, 1 step): 1.8 to 2.6 min each on 16 vCPUs.", "Together these used 71 vCPU-minutes."]}}